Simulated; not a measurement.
{"formula": "FeSi4As4", "space_group": "P1", "property": "point defect", "of": {"defect": "Sn on As's site", "site": ["As", "1a", 0.3335, 0.2321, 0.7744]}, "method": {"name": "r²SCAN supercell at one k-point, searched from several starting structures in PBEsol, corrected for its size, and set against HSE06's band edges", "program": "VASP 6.6.1, with our DFT code for the band edges and the permittivity, our DFT code for the search for higher spins, and pydefect 0.10.1 for the correction", "known_error": "Twenty-four acceptors' levels were 0.26 eV from measured ones on average, and mostly too deep; formation energies were 0.5 eV off for Schottky and Frenkel pairs, nearly all in halides, and a like calculation of neutral oxygen vacancies was 0.8 eV off."}, "notes": ["The remaining notes are on the crystal's structure and ground state.", "r²SCAN puts the magnetic metals Cr, Fe and Co too low in energy beside many of their compounds, so one that has been made can seem unstable, most of all where that element is among its competing phases.", "The gap in r²SCAN is typically 20 to 30% too narrow, by our tests."], "caution": "Some of these results are doubtful; see the notes after them.", "structure": {"cell": {"a": 5.073, "b": 5.781, "c": 6.3, "alpha": 85.16, "beta": 68.42, "gamma": 70.17}, "sites": [["Fe", "1a", 0, 0, 0], ["Si", "1a", 0.2402, 0.3536, 0.4351], ["Si", "1a", 0.3345, 0.6206, 0.8926], ["Si", "1a", 0.6936, 0.7943, 0.2132], ["Si", "1a", 0.8551, 0.98, 0.7082], ["As", "1a", 0.1617, 0.0223, 0.3142], ["As", "1a", 0.3335, 0.2321, 0.7744], ["As", "1a", 0.6372, 0.4163, 0.1194], ["As", "1a", 0.7621, 0.6573, 0.5694]], "relaxed_in": "r²SCAN", "starting_structure": "a calculated one from the Alexandria database"}, "values": {"host_band_gap_eV": 1.75, "stable_charges": [1, 0, -1], "transition_levels": [{"charges": "+1/0", "above_valence_band_eV": 0.63, "below_conduction_band_eV": 1.12}, {"charges": "0/-1", "above_valence_band_eV": 0.95, "below_conduction_band_eV": 0.79}], "formation_energy_with_fermi_level_at_valence_band_top_eV": {"+1": 0.9, "0": 1.53, "-1": 2.48}, "formation_energy_with_fermi_level_in_mid_gap_eV": 1.53, "growth_for_these_energies": {"favours_the_defect": "most", "chemical_potentials_from_elements_at_0_K_eV": {"Sn": -0.06, "As": -0.09}, "in_equilibrium_with": ["the phases into which the crystal would decompose, in its place", "solid SiAs₂ from the Materials Project", "solid SiAs (structure by analogy)", "solid SnAs (structure by analogy)"]}, "unpaired_electrons": {"+1": 2, "0": 1, "-1": 0}, "capture_of_a_carrier": {"charge_before": -1, "captures": "hole", "zero_phonon_line_eV": 0.95, "relaxation_energy_eV": 0.12, "mean_phonon_energy_meV": 34, "huang_rhys_factor": null, "classical_barrier_to_nonradiative_capture_eV": null, "emission_peak_if_radiative_eV": 0.83, "emission_width_at_300_K_eV": 0.2}}, "ground_state": {"method": "r²SCAN", "program": "our DFT code", "energy_above_hull_meV_per_atom": 82, "magnetic_order": "none"}, "notes_on_the_results": {"notes": ["Charges from +1 to −1 were calculated, in a supercell of 54 atoms whose images lie 9.8 Å apart. There, at one mean-value k-point, away from Γ, VASP relaxed ten defect structures with PBEsol, and then, with r²SCAN, the best at each charge that the defect held. A relaxation stops, often at its first step in the second functional, once it is predicted to gain under 4 meV more in the first or 8 meV in the second, and that gain is counted. One that runs out of steps may have up to 50 meV left. The size correction (after Kumagai and Oba) uses a static permittivity of 18 to 21 by axis. Of three sites it is on the one that is lowest at a charge of −1, by 0.15 and 0.35 eV in PBEsol. Its other charges were started only there, and on another site its levels may differ. Of the four sites that As has, only three were calculated.", "Aligned by the mean electrostatic potential, HSE06's valence-band top lies 0.50 eV below r²SCAN's, and its conduction-band bottom 0.06 eV above r²SCAN's, whose gap is 1.18 eV with the supercell's settings. Unless it is said below, a deep level stays put while those edges move, so its depth changes by that edge's shift.", "At a charge of −1, it has 3 Si at 2.51 to 2.55 Å and 1 Fe at 2.55 Å, where As had 3 Si at 2.36 to 2.44 Å and 1 Fe at 2.48 Å. At a charge of 0, with one unpaired electron and 71% of the atoms' spin on one Fe, it has 1 Fe at 2.49 Å and 3 Si at 2.52 to 2.62 Å, where As had 3 Si at 2.36 to 2.44 Å and 1 Fe at 2.48 Å. At a charge of +1, with two unpaired electrons and 78% of the atoms' spin on two Fe, it has 3 Si at 2.53 to 2.59 Å and 1 Fe at 2.55 Å, where As had 3 Si at 2.36 to 2.44 Å and 1 Fe at 2.48 Å.", "These energies put the crystal 82 meV per atom above its competing phases of other formulas, so it is taken as level with them, which narrows the chemical potentials' range or fixes them.", "Where a closed shell's last filled and first empty orbitals lay close in energy and were at least partly localised, our DFT code relaxed it in r²SCAN both without spin and as a triplet. For the charge of +1, where they lay 0.30 eV apart, the triplet was then relaxed in VASP too, and there it lies 0.16 eV lower than the closed shell, and so takes its place. No state with opposed spins and no net moment was sought.", "At a charge of −1 the defect can capture a hole from the valence-band top, which frees 0.95 eV. The atoms then move, by 1.4 amu^½ Å in mass-weighted distance, and give 0.12 eV to phonons, so the emission peaks at 0.83 eV. By the forces that set off that motion, the phonons' mean energy is 34 meV. That makes the band 0.15 eV wide at half its height in the cold, and 0.20 eV at 300 K. The classical barrier to capture and the Huang–Rhys factor are too sensitive to the small forces that were left on the initial structure to be given. Any error in HSE06's gap passes into these energies. Stiff modes rule the phonons' mean energy, so a Huang–Rhys factor made from it would be a lower bound. In our tests in GaN, this method's emission peaks were 0.15 to 0.9 eV too low.", "No growth is in equilibrium with so unstable a crystal. Its own atoms' chemical potentials are on average 0.08 eV higher than those that are used, and one element's may be many times that, which would shift the formation energies, but not the levels.", "Each charge's spin was chosen at a k-point that splits degenerate levels, and in PBEsol unless another came close there or a triplet was run as above, so a higher one may be the true one. Only the nearest neighbours are listed, so longer bonds may be left out. HSE06 may make the gap of a non-magnetic compound of Fe far too wide, as it does pyrite's by over 1 eV, so levels may lie nearer one edge or both than is given. The edges' error also passes into the formation energies of charged states, and of those with a shallow or localised carrier."]}, "run_times": {"this_property": ["Our DFT code, r²SCAN single point (9 atoms, 75 k-points): 14 s on 4 vCPUs (AMD EPYC).", "Our DFT code, HSE06 single point with band energies (9 atoms, 120 k-points, bands at 8 k-points): 4.3 min on 16 vCPUs (AMD EPYC).", "Our DFT code, r²SCAN single point with band energies (9 atoms, 150 k-points, bands at 4 k-points): 14 s on 4 vCPUs (AMD EPYC).", "Our DFT code, r²SCAN DFPT Γ-point phonons, permittivity and Born charges with their ground state (9 atoms, 150 k-points, further k-points of its own for the field's response): 55 s on 16 vCPUs (AMD EPYC).", "pydefect, finite-size charge corrections, 13 runs: 2 to 3 s each on 4 vCPUs, summing to 30 s.", "Our DFT code, r²SCAN relaxation of a supercell's atoms, to compare its spins, 2 runs (54 atoms, 1 k-point): 58 s (2 steps) and 5.4 min (spin-polarised, 4 steps) on 4 vCPUs (Intel Xeon).", "Its runs, timed or not, include those on the perfect crystal, and any on an element, but not those behind its hull of competing phases."]}}